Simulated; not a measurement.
{"formula": "CuAuZn", "space_group": "I4mm", "property": "relaxed structure and formation energy", "method": {"name": "r²SCAN", "program": "dft", "known_error": "On alloys and other crystals with few anions or none in our tests, it missed measured formation enthalpies by 0.05 eV per atom and volumes by 1.5% on average. Its competing phases and elements may have used any of our builds. Put on one zero, their energies agreed within 0.13 meV per atom in nine of ten, but about one magnetic run in fifty ended in another state."}, "notes": ["A learned potential took the relaxation's first steps, and DFT finished it. No distortion of lower symmetry was looked for, except any that an order of spins or orbitals brings, so the crystal may be unstable against one.", "The values with spin–orbit coupling rest on a further run, with no atom moved. All the others leave it out.", "The hull is built from a list of measured and predicted phases of these elements, in the same method. Most of those were relaxed by a learned potential and then loosely by DFT, which in a few left the potential's cell as it was.", "In our tests the cohesive energies of 22 transition metals missed by 0.4 eV per atom on average, and a compound carries its elements' errors in proportion.", "The states at the Fermi level are averaged over about 0.1 eV.", "The formation energy is relative to fcc Cu, fcc Au and hcp Zn.", "Our list of phases has no other structure of this formula, so none was compared."], "caution": "Some of these results are doubtful; see the notes after them.", "structure": {"cell": {"a": 3.129, "c": 8.687}, "sites": [["Cu", "2a", 0, 0, 0], ["Au", "2a", 0, 0, 0.3225], ["Zn", "2a", 0, 0, 0.6446]], "relaxed_in": "r²SCAN", "before_relaxation": {"source": "a calculated one from the Alexandria database", "space_group": "I4mm", "cell": {"a": 3.156, "c": 8.9}, "sites": [["Cu", "2a", 0, 0, 0], ["Au", "2a", 0, 0, 0.3223], ["Zn", "2a", 0, 0, 0.6441]]}}, "values": {"formation_energy_eV_per_atom": -0.139, "energy_above_hull_meV_per_atom": 21, "cohesive_energy_eV_per_atom": 3.07, "band_gap_eV": 0.0, "states_at_fermi_level_per_eV_per_atom": 0.26, "unenhanced_sommerfeld_coefficient_mJ_per_K2_per_mol_of_atoms": 0.62, "density_g_per_cm3": 12.72, "volume_Å3_per_atom": 14.18, "magnetic_order": "none", "formation_energy_with_spin_orbit_eV_per_atom": -0.147, "band_gap_with_spin_orbit_eV": 0.0, "states_at_fermi_level_with_spin_orbit_per_eV_per_atom": 0.27, "dimensions_of_bonding": 3, "is_polar": true, "nearest_neighbours_Å": {"Cu–Zn": 2.54, "Cu–Au": 2.7}, "neighbours": {"Cu": "5 Zn (4 at 2.54 and 1 at 3.09 Å) and 5 Au (4 at 2.70 and 1 at 2.80 Å)", "Au": "5 Cu (4 at 2.70 and 1 at 2.80 Å), 5 Zn (4 at 2.70 and 1 at 2.80 Å) and 4 Au at 3.13 Å", "Zn": "5 Cu (4 at 2.54 and 1 at 3.09 Å) and 5 Au (4 at 2.70 and 1 at 2.80 Å)"}, "shortest_distances_of_other_pairs_Å": {"Cu–Cu": 3.13, "Zn–Zn": 3.13}, "lowest_mixture_of_other_formulas": [{"formula": "Cu2AuZn", "space_group": "P4/mmm", "share_of_atoms": 0.667, "formation_energy_eV_per_atom": -0.124, "structure_is_from": "Alexandria"}, {"formula": "AuZn", "space_group": "P2_13", "share_of_atoms": 0.333, "formation_energy_eV_per_atom": -0.232, "structure_is_by_analogy": true}], "energy_above_that_mixture_meV_per_atom": 21}, "notes_on_the_results": {"notes": ["In a separate calculation of its elastic constants at 0 K, a strain lowered the structure's energy, so it came out mechanically unstable. These values are for it undistorted.", "The AuZn in the mixture lies 10 meV per atom below a measured form, which is in space group Pm-3m (COD 1510322).", "No lower state came from starting with parallel spins."]}, "run_times": {"relaxation_and_ground_state": ["The learned potential PET-MAD, first guess at the structure, which DFT may not use (3 atoms): 15 s on 4 vCPUs (AMD EPYC).", "r²SCAN single point, 4 runs (3 atoms): from 5 s (200 k-points, spin-polarised) to 10 s (800 k-points, spin-polarised, light settings) on 4 vCPUs (AMD EPYC), summing to 30 s.", "r²SCAN relaxation (3 atoms, 864 k-points, 6 steps): 12 s on 4 vCPUs (AMD EPYC).", "r²SCAN relaxation (3 atoms, 5,400 k-points, 7 steps): 17 s on 16 vCPUs (AMD EPYC).", "r²SCAN single point with band energies (3 atoms, 972 k-points, bands at 460 k-points): 14 s on 4 vCPUs (AMD EPYC).", "r²SCAN single point with density of states (3 atoms, 4,000 k-points): 23 s on 4 vCPUs (AMD EPYC).", "r²SCAN+SOC single point with density of states (3 atoms, 4,000 k-points): 20 s on 16 vCPUs (AMD EPYC).", "Together these used 16 vCPU-minutes."]}}